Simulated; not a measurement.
{"material": "amorphous SiO₂/largely crystalline HfO₂ with an oxide layer of 75% Ta and 25% Ce", "family": "dipole layers between amorphous silica and largely crystalline hafnia", "design": {"dopant": "Ce", "codopant": "Ta", "share": 75}, "added_cations_1e14_per_cm2": {"Ce": 1.81, "Ta": 5.44}, "method": "Learned potentials made this structure. NEP89 quenched the two films, and PET-MAD relaxed them, and then, with every mass set to 25 u, melted the middle of the stack at 5000 K, held it at 3200 K for 4.5 ps, cooled it to 1400 K in 9 ps and then to 100 K, and relaxed it. r²SCAN at 500 eV (PAW, Γ point, dipole correction) then relaxed it for up to 12 steps, towards 0.12 eV/Å. Atoms tagged 0 stayed where the potentials put them, and those tagged 2 moved as one body. The undoped stacks' and crystalline oxides' values were calculated beforehand in the DFT code, with the same PAW files. A threshold shift is the vacuum step of a blank, which is the same stack with a layer of HfO₂, less this stack's.", "check_against_measurements": "This method missed its check: for six elements, differences between mean shifts were 0.32 V off, where 0.25 was allowed and predicting no change gives 0.44. That supports a large change's direction, and not its size. The other quantities are unchecked. No measured shift was compared for Ce.", "limits": "There is no silicon channel, gate metal or fixed charge, and the layer was put at the interface by hand. The potentials have no explicit long-range electrostatics. PET-MAD's energies favour large dipoles more than r²SCAN's do, so it probably exaggerates differences between layers. The slab's free faces can set its gap. The melt's height is fixed by an assumed volume for each oxide, which the added thickness mostly repeats.", "note": "This is one small glass. Its step scatters from glass to glass by 0.6 to 1.2 V, depending on the layer, so only the mean of many is a prediction. A state's shares are as the DFT code divides it among the atoms, and another division would give other shares.", "zero_of_the_shifts": "The blank only adds HfO₂ to HfO₂, which should shift nothing, yet its vacuum step lies 0.26 ± 0.05 V from that of the stack with no layer, for an unknown cause. So the zero of these shifts is unsure by about that much, and those from the blank were mostly more negative than the measured ones.", "threshold_shift_of_all_cells_V": {"mean": -0.377, "standard_error": 0.063, "cells": 125, "mean_from_the_stack_with_no_layer": -0.113}, "r2SCAN": {"vacuum_step_hafnia_less_silica_eV": -0.904, "slab_gap_eV": 0.988, "highest_filled_state_shares": {"O": 0.96, "Si": 0.0, "Hf": 0.04, "Ta": 0.0, "Ce": 0.0}, "lowest_empty_state_shares": {"O": 0.03, "Si": 0.0, "Hf": 0.0, "Ta": 0.0, "Ce": 0.96}, "threshold_shift_V": -0.958, "largest_force_left_eV_per_angstrom": 0.092, "dopants": {"Ce": {"effective_coordination_number": 4.36, "oxygen_bond_angstrom": 2.21, "share_of_its_oxygens_on_Si": 0.38, "share_of_its_oxygens_on_Hf": 0.38}, "Ta": {"effective_coordination_number": 4.77, "oxygen_bond_angstrom": 1.918, "share_of_its_oxygens_on_Si": 0.12, "share_of_its_oxygens_on_Hf": 0.68}}, "Si_O_Si_bridges": 43, "oxygens_on_one_Si": 10, "O_O_bonds": 0}, "structure_from_the_learned_potentials": {"cell_angstrom": [10.5, 10.5, 30.0], "elements": "O O O O Si O Si O O O O O Si O O Si Si Si O Si Si O O O Si O Si O O Si O O O Si O O O O O Si Si O O Si O O O O O Si Si O O O O O O Si Si O Si O O O Si Si O O Si O O Si O Hf Hf O O O O O O O O O O O O Hf O O Hf Hf O O O Hf Hf O O Hf O Hf Hf O Hf Hf Hf Hf O O Hf O Hf O O O O O O O O O O Hf O O O O Hf Hf Hf Hf O O O O Hf O Hf O O Hf O O O Ta O O O O O O Ta O O Ce O O Ta O O Ta O O O Ta Ta O O O Ce", "tags": "010011110010000101000110111100010010000011101100100010111111000110101101212112222211122112221222111211121121112222121111211121222112122222212111111111111111111111111111111", "positions_angstrom": [[7.958, 3.794, 7.855], [6.211, 8.424, 10.21], [5.118, 6.359, 5.555], [9.864, 5.05, 6.304], [3.022, 9.394, 9.867], [0.353, 3.16, 9.629], [2.612, 4.175, 11.457], [3.19, 9.891, 13.321], [9.252, 0.925, 8.007], [0.346, 1.408, 5.874], [3.359, 3.568, 12.757], [6.62, 9.999, 7.869], [1.799, 3.466, 8.818], [5.679, 4.941, 7.644], [5.818, 0.955, 5.696], [0.511, 7.636, 12.175], [1.825, 1.175, 6.551], [6.998, 7.42, 11.26], [1.164, 7.209, 6.762], [4.845, 2.131, 6.247], [5.746, 4.946, 6.011], [6.454, 3.705, 9.943], [9.632, 2.334, 11.873], [1.703, 10.051, 6.557], [1.85, 10.334, 12.476], [7.261, 8.146, 12.682], [7.205, 4.424, 11.212], [8.838, 4.508, 10.932], [5.318, 7.782, 7.885], [0.31, 5.913, 7.336], [3.46, 8.271, 6.21], [1.291, 1.134, 13.221], [8.858, 8.914, 9.036], [5.643, 9.071, 8.818], [3.456, 8.126, 10.77], [2.117, 8.838, 8.635], [7.311, 4.863, 5.546], [4.976, 3.59, 5.495], [1.847, 2.175, 7.839], [2.095, 8.552, 7.037], [9.516, 7.548, 9.601], [9.852, 6.967, 13.066], [7.647, 1.983, 15.84], [9.296, 1.217, 6.377], [0.981, 4.289, 11.815], [2.877, 3.433, 10.011], [4.357, 10.012, 9.136], [9.771, 6.56, 8.361], [6.456, 5.869, 11.426], [6.4, 3.652, 8.328], [5.002, 7.804, 6.285], [8.697, 2.614, 5.801], [0.342, 7.608, 10.558], [8.28, 0.032, 5.828], [7.903, 0.724, 10.348], [10.159, 0.131, 10.505], [3.334, 5.566, 11.095], [9.005, 0.015, 9.316], [9.078, 0.858, 11.542], [1.907, 6.969, 12.635], [6.719, 10.214, 6.232], [3.318, 1.574, 5.973], [5.481, 2.404, 7.757], [0.662, 9.197, 12.639], [10.179, 3.586, 11.017], [8.514, 4.124, 6.359], [2.342, 10.433, 10.91], [6.064, 8.851, 5.607], [3.45, 3.87, 14.377], [8.679, 0.207, 12.951], [1.253, 4.799, 8.068], [3.335, 6.967, 11.855], [6.272, 2.458, 22.682], [6.316, 9.291, 20.29], [7.737, 2.455, 24.074], [2.482, 9.3, 17.839], [7.518, 3.841, 20.265], [1.019, 5.958, 22.685], [1.02, 9.462, 22.681], [1.022, 2.461, 22.691], [8.995, 9.471, 22.484], [3.783, 7.712, 24.44], [2.981, 0.718, 15.785], [6.76, 0.673, 20.901], [8.48, 7.278, 17.345], [6.589, 4.204, 24.503], [3.746, 9.472, 22.485], [7.204, 0.364, 17.177], [4.773, 9.92, 19.292], [3.782, 4.21, 24.451], [5.159, 7.706, 22.975], [7.742, 5.955, 24.073], [0.132, 8.064, 20.644], [1.344, 7.711, 24.493], [8.998, 2.459, 22.492], [5.153, 0.708, 22.974], [3.87, 0.63, 18.009], [4.151, 4.922, 18.564], [10.28, 3.297, 19.031], [10.403, 0.711, 22.976], [2.384, 1.82, 18.483], [9.203, 8.109, 19.064], [0.591, 1.182, 18.993], [6.595, 7.706, 24.5], [3.635, 5.785, 20.267], [9.173, 2.989, 16.972], [7.742, 9.46, 24.07], [5.79, 3.874, 18.886], [7.893, 7.867, 20.573], [10.334, 4.792, 16.998], [2.492, 5.958, 24.07], [6.269, 9.457, 22.685], [2.49, 2.459, 24.079], [9.029, 4.21, 24.447], [1.73, 5.098, 20.011], [1.338, 0.708, 24.503], [7.99, 9.684, 15.805], [0.089, 1.544, 16.997], [3.004, 7.641, 20.141], [9.251, 5.912, 19.638], [9.029, 0.708, 24.449], [10.007, 3.088, 15.021], [5.243, 4.566, 20.839], [7.213, 5.968, 20.673], [6.586, 0.708, 24.499], [5.47, 7.402, 20.877], [3.78, 0.711, 24.447], [1.341, 4.212, 24.505], [10.407, 7.711, 22.972], [1.089, 1.539, 15.187], [8.19, 1.947, 20.492], [10.406, 4.208, 22.979], [8.319, 1.635, 18.43], [8.996, 5.961, 22.488], [9.034, 7.712, 24.441], [3.749, 5.956, 22.488], [2.49, 9.463, 24.069], [3.746, 2.463, 22.493], [5.154, 4.204, 22.979], [9.973, 1.027, 20.709], [6.27, 5.954, 22.688], [6.573, 2.614, 14.243], [0.017, 9.592, 18.349], [7.0, 3.536, 12.568], [6.592, 5.986, 18.772], [4.258, 7.098, 14.903], [5.313, 0.163, 16.522], [5.634, 6.448, 16.038], [8.258, 5.452, 15.274], [1.83, 10.471, 20.189], [2.171, 3.222, 15.089], [2.802, 7.991, 15.649], [0.258, 5.171, 18.864], [8.382, 7.023, 10.555], [5.576, 0.996, 13.783], [10.408, 5.254, 14.742], [5.254, 8.762, 14.783], [0.533, 9.901, 15.482], [7.294, 5.962, 16.85], [5.367, 2.02, 18.373], [4.454, 7.074, 13.005], [1.634, 8.746, 19.642], [3.278, 5.444, 14.731], [7.574, 9.493, 18.675], [7.355, 4.098, 17.398], [1.146, 8.543, 16.573], [4.395, 10.41, 14.721], [4.933, 3.449, 14.888], [0.207, 7.188, 15.593], [0.741, 7.187, 18.223], [8.74, 8.875, 14.076]]}, "structure_after_r2SCAN": {"cell_angstrom": [10.5, 10.5, 30.0], "elements": "O O O O Si O Si O O O O O Si O O Si Si Si O Si Si O O O Si O Si O O Si O O O Si O O O O O Si Si O O Si O O O O O Si Si O O O O O O Si Si O Si O O O Si Si O O Si O O Si O Hf Hf O O O O O O O O O O O O Hf O O Hf Hf O O O Hf Hf O O Hf O Hf Hf O Hf Hf Hf Hf O O Hf O Hf O O O O O O O O O O Hf O O O O Hf Hf Hf Hf O O O O Hf O Hf O O Hf O O O Ta O O O O O O Ta O O Ce O O Ta O O Ta O O O Ta Ta O O O Ce", "tags": "010011110010000101000110111100010010000011101100100010111111000110101101212112222211122112221222111211121121112222121111211121222112122222212111111111111111111111111111111", "positions_angstrom": [[7.958, 3.794, 7.855], [6.238, 8.471, 10.208], [5.118, 6.359, 5.555], [9.864, 5.05, 6.304], [3.014, 9.423, 9.839], [0.34, 3.161, 9.606], [2.562, 4.23, 11.404], [3.042, 9.91, 13.17], [9.252, 0.925, 8.007], [0.346, 1.408, 5.874], [3.34, 3.711, 12.713], [6.62, 9.999, 7.869], [1.799, 3.466, 8.818], [5.679, 4.941, 7.644], [5.818, 0.955, 5.696], [0.502, 7.657, 12.094], [1.825, 1.175, 6.551], [7.018, 7.47, 11.252], [1.164, 7.209, 6.762], [4.845, 2.131, 6.247], [5.746, 4.946, 6.011], [6.435, 3.713, 9.934], [9.517, 2.396, 11.8], [1.703, 10.051, 6.557], [1.717, 10.378, 12.34], [7.281, 8.162, 12.687], [7.195, 4.495, 11.151], [8.819, 4.577, 10.845], [5.318, 7.782, 7.885], [0.31, 5.913, 7.336], [3.46, 8.271, 6.21], [1.171, 1.208, 13.03], [8.858, 8.914, 9.036], [5.643, 9.071, 8.818], [3.483, 8.19, 10.756], [2.117, 8.838, 8.635], [7.311, 4.863, 5.546], [4.976, 3.59, 5.495], [1.847, 2.175, 7.839], [2.095, 8.552, 7.037], [9.532, 7.559, 9.586], [9.844, 6.924, 12.921], [7.562, 2.123, 15.619], [9.296, 1.217, 6.377], [0.93, 4.325, 11.777], [2.864, 3.413, 10.015], [4.357, 10.012, 9.136], [9.771, 6.56, 8.361], [6.44, 5.933, 11.33], [6.4, 3.652, 8.328], [5.002, 7.804, 6.285], [8.697, 2.614, 5.801], [0.396, 7.613, 10.48], [8.28, 0.032, 5.828], [7.841, 0.721, 10.307], [10.108, 0.175, 10.502], [3.211, 5.632, 10.95], [8.969, 0.017, 9.307], [9.001, 0.903, 11.506], [1.91, 7.045, 12.599], [6.719, 10.214, 6.232], [3.318, 1.574, 5.973], [5.481, 2.404, 7.757], [0.548, 9.22, 12.555], [10.131, 3.621, 10.96], [8.514, 4.124, 6.359], [2.245, 10.47, 10.793], [6.064, 8.851, 5.607], [3.359, 4.012, 14.337], [8.629, 0.252, 12.917], [1.253, 4.799, 8.068], [3.316, 6.993, 11.775], [6.102, 2.624, 22.358], [6.208, 9.443, 20.01], [7.566, 2.622, 23.75], [2.372, 9.527, 17.655], [7.398, 4.025, 19.98], [0.848, 6.124, 22.361], [0.849, 9.629, 22.358], [0.851, 2.627, 22.367], [8.824, 9.637, 22.16], [3.613, 7.878, 24.117], [2.857, 0.834, 15.564], [6.601, 0.844, 20.593], [8.401, 7.503, 17.026], [6.419, 4.37, 24.18], [3.576, 9.638, 22.161], [7.059, 0.569, 17.008], [4.75, 10.079, 18.905], [3.611, 4.376, 24.127], [4.989, 7.872, 22.651], [7.571, 6.121, 23.749], [-0.018, 8.239, 20.373], [1.174, 7.877, 24.17], [8.827, 2.625, 22.168], [4.983, 0.874, 22.65], [3.747, 0.814, 17.709], [4.086, 5.185, 18.219], [10.186, 3.483, 18.819], [10.233, 0.877, 22.652], [2.285, 2.013, 18.218], [9.09, 8.287, 18.796], [0.489, 1.416, 18.768], [6.424, 7.872, 24.176], [3.586, 6.046, 19.939], [9.075, 3.17, 16.714], [7.571, 9.626, 23.746], [5.66, 4.063, 18.586], [7.76, 8.012, 20.286], [10.343, 4.929, 16.757], [2.321, 6.124, 23.746], [6.098, 9.624, 22.361], [2.32, 2.626, 23.755], [8.859, 4.376, 24.124], [1.689, 5.3, 19.724], [1.167, 0.874, 24.179], [7.886, 9.891, 15.656], [-0.034, 1.707, 16.783], [2.854, 7.878, 19.916], [9.158, 6.082, 19.343], [8.858, 0.874, 24.125], [9.941, 3.211, 14.779], [5.097, 4.719, 20.513], [7.121, 6.114, 20.404], [6.416, 0.874, 24.176], [5.314, 7.536, 20.532], [3.609, 0.877, 24.123], [1.17, 4.378, 24.182], [10.236, 7.877, 22.648], [0.96, 1.648, 14.991], [8.031, 2.122, 20.223], [10.235, 4.374, 22.656], [8.216, 1.842, 18.179], [8.826, 6.127, 22.164], [8.863, 7.878, 24.117], [3.578, 6.122, 22.164], [2.32, 9.629, 23.745], [3.576, 2.629, 22.169], [4.983, 4.371, 22.655], [9.811, 1.183, 20.426], [6.1, 6.12, 22.365], [6.41, 2.697, 14.102], [-0.069, 9.773, 18.142], [6.983, 3.661, 12.528], [6.544, 6.161, 18.477], [4.182, 7.202, 14.772], [5.212, 0.371, 16.226], [5.614, 6.522, 15.777], [8.314, 5.538, 15.097], [1.722, 10.729, 20.0], [2.058, 3.33, 14.964], [2.73, 8.118, 15.54], [0.198, 5.346, 18.621], [8.426, 7.084, 10.593], [5.387, 1.146, 13.498], [10.462, 5.352, 14.535], [5.132, 8.874, 14.587], [0.397, 10.038, 15.306], [7.267, 6.111, 16.608], [5.278, 2.195, 18.068], [4.464, 7.012, 12.899], [1.503, 9.01, 19.455], [3.103, 5.577, 14.678], [7.521, 9.689, 18.447], [7.29, 4.246, 17.158], [1.07, 8.686, 16.402], [4.282, 10.525, 14.49], [4.835, 3.581, 14.849], [0.123, 7.388, 15.349], [0.645, 7.365, 17.964], [8.774, 8.931, 14.078]]}, "run_times": ["melt and quench of 2 cells with the learned potential PET-MAD, 64 runs (171 atoms): 2,213 to 5,624 s each on 4 vCPUs (AMD EPYC, Intel Xeon).", "r²SCAN relaxation, 128 runs (171 atoms): 453 to 12,162 s each on 16 vCPUs (AMD EPYC, Intel Xeon).", "HSE06 single point, 4 runs (171 atoms): 829 to 1,451 s each on 16 vCPUs (Intel Xeon)."]}